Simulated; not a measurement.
{"formula": "Na3Sr2PdO6", "space_group": "C2/m", "property": "plasma frequency and Fermi velocity", "method": {"name": "r²SCAN", "program": "The DFT code and BoltzTraP2 26.3.1", "known_error": "In our tests on 28 metals, its plasma frequencies missed the measured ones by 13% in the median and were mostly too high, most of all in the magnets Fe and FeSn, at 1.7 and 2.6 times the measured."}, "notes": ["BoltzTraP2 interpolated the bands from 2713 irreducible k-points. The sums over the Fermi surface are at 300 K, without spin–orbit coupling. The plasma frequency is Drude's, unscreened. All electrons are taken to have one mean free path λ, which isn't calculated. Correlations that make electrons heavier are left out.", "These are the figures of the magnetic order that is given, and can change much with that order.", "The remaining notes are on the crystal's structure and ground state.", "Without a U, r²SCAN can turn an insulating oxide or halide with moments into a metal.", "r²SCAN can give a metal moments that are too large, or that the real one lacks, and can choose the wrong order."], "structure": {"cell": {"a": 5.912, "b": 10.399, "c": 5.781, "beta": 109.28}, "sites": [["Na", "2a", 0, 0, 0], ["Na", "4g", 0, 0.3556, 0], ["Sr", "4h", 0, 0.1689, 0.5], ["Pd", "2d", 0, 0.5, 0.5], ["O", "4i", 0.285, 0, 0.7081], ["O", "8j", 0.2101, 0.362, 0.7222]], "relaxed_in": "r²SCAN", "starting_structure": "a calculated one from the Alexandria database"}, "values": {"plasma_frequency_eV": 0.96, "rms_fermi_velocity_1e5_m_per_s": 0.96, "resistivity_times_mean_free_path_1e-16_ohm_m2": 56.6, "lowest_plasma_frequency_eV": 0.67, "highest_plasma_frequency_eV": 1.36, "resistivity_times_mean_free_path_along_best_axis_1e-16_ohm_m2": 31.3, "resistivity_times_mean_free_path_along_worst_axis_1e-16_ohm_m2": 97.6, "spin_polarisation_of_current_percent": -100}, "ground_state": {"method": "r²SCAN", "program": "dft", "energy_above_hull_meV_per_atom": 85, "magnetic_order": "ferromagnetic"}, "notes_on_the_results": {"notes": ["The plasma frequency is 1.36 eV at 5° from c, 0.68 along b and 0.67 at 5° from the normal to the bc plane, with a root mean square of 0.96.", "The resistivity times λ is 31.3 × 10⁻¹⁶ Ω m² at 3° from c, 92.3 along b and 97.6 at 3° from the normal to the bc plane, with a harmonic mean of 56.6.", "The mean plasma frequency is 0.01 eV for the majority spin and 0.96 eV for the minority spin, which add in squares. In these sums the two spins have 0.00 and 0.53 states per eV and atom. With one relaxation time, the current's spin polarisation is 100%, in favour of the minority spin.", "The remaining notes are on the crystal's structure and ground state.", "The ground state's Fermi level lies about 0.2 eV below a gap of about 1.7 eV, with 1 hole between them for every 12 atoms."]}, "run_times": {"this_property": ["r²SCAN single point with band energies, 11 runs (12 atoms, 640 k-points, spin-polarised): from 32 s (bands at 150 k-points) to 2.3 min (bands at 320 k-points) on 16 vCPUs (Intel Xeon), summing to 12 min.", "BoltzTraP2, band interpolation and Boltzmann transport, 4 runs (12 atoms, 9 bands): from 5 s (380 irreducible k-points) to 43 s (2,713 irreducible k-points) on 4 vCPUs (AMD EPYC), summing to 61 s.", "Together these used 3.1 vCPU-hours."]}}